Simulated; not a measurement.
{"step": "SiSiSi* → Si2* + Si*", "face": "Ru(10-15)", "about": "Part of a survey of atoms and small clusters of C, B, Si and P, some with N or O, which a precursor or co-reactant might leave in the thermal atomic layer deposition of Ru on itself. The slab was cut from the crystal at rev-vdW-DF2's lattice (a = 2.711, c = 4.276 Å), and is 7.2 Å thick, with its lowest 50% of atoms held. It has narrow (0001) terraces, between steps of both close-packed sorts. In rev-vdW-DF2's tests of this slab with Cl, CO and an adatom, a finer k-mesh than the energies' moved an energy of adsorption by up to 0.01 eV (0.6%), a wider cell (where the site was the same) by 0.01 eV (0.6%), and more held layers by 0.13 eV (7.0%), where the percentages are of those energies' mean size.", "method": "Plane-wave PAW DFT in our DFT code. rev-vdW-DF2 made the structures and vibrations, from starts that learned potentials proposed, and r²SCAN+rVV10, optB88-vdW and RPBE are single points on those structures. optB88-vdW is close kin to rev-vdW-DF2, so their agreement shows little, and RPBE has no dispersion, so it binds large fragments too weakly. A star marks what is adsorbed. Each fragment is alone in its cell on a clean face, where a film that grows is crowded and rough. Energies are electronic, with no zero-point energy unless they say so. The slab is Ru80, with its lowest 40 atoms held, in a cell of 1.35 nm² by 22.5 Å, with a dipole correction. Its k-mesh is 2×2 shifted for structures and 3×3 for energies, which are extrapolated from a Gaussian smearing of 0.2 eV. Each energy had a search for lower electronic states. rev-vdW-DF2's also tested for a magnet, and the other methods have spin only where it found one. Wavenumbers are with the slab held still, so by the reduced mass the stretch of a bond to one of its atoms is too low, by up to about half where that atom is much the lighter. Reactants and products are each at their lowest found, and apart, from runs that aren't among those timed here. Atoms count as bonded within 1.22 times the sum of their covalent radii plus 0.1 Å, and hollows of different stacking aren't told apart.", "search": "The learned potential PET-MAD began 18 scans and 40 guesses with the bonds half made, and refined the lowest, which it also tried at 24 other places. Another learned potential climbed from 32 copies of the lowest tops. DFT tried 2 of the lowest paths, and a lower one may exist. Moves between sites and conformers are taken to be faster than the step. One calculator jumped between all these structures, which is the likely cause of any warning on its trajectory's energy.", "known_errors": ["Against 15 barriers of small molecules on Ru, Rh, Ir and NiAl, derived from measurements (three are those of functionals that match molecular beams, one of them RPBE), the mean absolute error was 0.41 eV (46% of the mean size) in rev-vdW-DF2, 0.50 (55%) in r²SCAN+rVV10, 0.35 (39%) in optB88-vdW and 0.16 (18%) in RPBE. On average rev-vdW-DF2 put the 7 from the gas 0.56 eV (77%) too low, the 5 splittings on the surface 0.29 eV (31%) too low and the 3 recombinations 0.28 eV (22%) too high. In rev-vdW-DF2, 29 differences between them of over 0.2 eV (0.87 on average) were 58% off, and 86% had the right sign. So rev-vdW-DF2 missed our pass mark (0.2 eV and 25%, with differences under 50% off and 85% right in sign). RPBE met it. Trends between faces are barely tested. No measured case had a halogen, a precursor or a large ligand, or was on Mo or a silicide.", "No measured case had B, Si, P, a bare cluster or a C–C scission, and the error in an energy of formation grows with each atom.", "A random 162 steps were searched again on PET-MAD alone, about three times as hard and from another seed. In rev-vdW-DF2 its top was over 0.1 eV lower (about 14% of a typical barrier) in 24, and that much higher in 11. Only 10 of the lower ones were converged saddles that lead to the products, and those were at most 0.5 eV lower.", "As a test of the program alone, VASP made r²SCAN+rVV10 single points on the same structures for 1099 steps of smaller fragments without spin. Its barriers differed from our DFT code's by a mean 0.004 eV (0.6% of their mean size), and by at most 0.03."], "outcome": "The top is a saddle that was converged on DFT's forces, with a negative curvature along its mode. DFT relaxations from its two sides gave the structures before and after it. Those could stop at 0.05 eV/Å, so either may be a shelf and no true minimum.", "top_above_the_reactants_eV": {"rev-vdW-DF2": 0.99, "r²SCAN+rVV10": 1.05, "optB88-vdW": 0.9, "RPBE": 1.02, "range": "0.15 eV, 15% of their mean size (0.15 eV without RPBE)"}, "reaction_energy_eV": {"rev-vdW-DF2": -0.2, "r²SCAN+rVV10": -0.23, "optB88-vdW": -0.22, "RPBE": -0.18, "range": "0.05 eV, 24% of their mean size (0.03 eV without RPBE)", "signs": "agree"}, "rates": {"about": "By transition-state theory, at kT/h over the highest in free energy of the top and the two sides, with no tunnelling, diffusion or count of equivalent paths. Where two fragments meet, a constant is per site, and is to be multiplied by both coverages. The adsorbate's atoms vibrate harmonically on a rigid slab, with imaginary modes and those under 50 cm⁻¹ raised to that, which understates the entropy of what is loosely bound.", "°C": [200, 300, 400], "forward": {"rev-vdW-DF2_zero_point_change_to_the_top_eV": -0.01, "rev-vdW-DF2_prefactor_over_the_top_at_300_°C_per_s": "3.9e+12", "log10_rate_constant_per_s": {"rev-vdW-DF2": [2.1, 4.0, 5.3], "r²SCAN+rVV10": [1.5, 3.5, 4.8], "optB88-vdW": [3.1, 4.8, 5.9], "RPBE": [1.8, 3.7, 5.0], "range": [1.6, 1.3, 1.1], "range_without_RPBE": [1.6, 1.3, 1.1]}}, "backward": {"rev-vdW-DF2_zero_point_change_to_the_top_eV": -0.01, "rev-vdW-DF2_prefactor_over_the_top_at_300_°C_per_s": "4.1e+12", "log10_rate_constant_per_s": {"rev-vdW-DF2": [0.1, 2.3, 3.8], "r²SCAN+rVV10": [-0.9, 1.4, 3.1], "optB88-vdW": [0.8, 2.8, 4.3], "RPBE": [0.0, 2.2, 3.7], "range": [1.7, 1.4, 1.2], "range_without_RPBE": [1.7, 1.4, 1.2]}}}, "in_rev-vdW-DF2": {"apart": {"SiSiSi*": "Si to 5 Ru (×3)", "Si*": "Si to 5 Ru", "Si2*": "Si to 5 Ru (×2)"}, "along_the_path": {"before": {"eV_against_the_top_on_the_structures_mesh": -0.94, "parting_Si1–Si2_Å": 2.82, "bonded": "Si to 5 Ru (×3)"}, "top": {"eV_against_the_top_on_the_structures_mesh": 0.0, "parting_Si1–Si2_Å": 4.5, "bonded": "Si to 5 Ru (×2); Si to 3 Ru"}, "after": {"eV_against_the_top_on_the_structures_mesh": -0.08, "parting_Si1–Si2_Å": 4.86, "bonded": "Si to 5 Ru (×2); Si to 3 Ru"}}, "at_the_top": {"bonds_to_the_slab_Å": {"Si1–Ru(s)": [2.42, 2.42, 2.53, 2.54, 2.62], "Si2–Ru(s)": [2.37, 2.39, 2.89], "Si3–Ru(s)": [2.46, 2.48, 2.49, 2.52, 2.73]}, "own_bonds_Å": {"Si2–Si3": 2.47}, "bader_charge_e": 0.84, "bader_charges_e": {"Si1": 0.29, "Si2": 0.32, "Si3": 0.23}, "work_function_eV": {"clean": 4.87, "with_it": 4.96}, "d_band_centre_of_the_bonded_atoms_when_clean_eV": -1.45, "largest_move_of_a_slab_atom_Å": 0.11, "wavenumbers_cm-1": "27i 202 210 212 230 261 286 297 321", "structure_Å": "Si1 0.00 0.00 0.42; Si2 -1.39 -4.22 1.14; Si3 0.67 -5.42 0.50; Ru(s) -0.32 1.37 -1.55; Ru(s) -0.02 -1.42 -1.54; Ru(s) -2.38 -0.27 -0.66; Ru(s) 1.92 1.56 -0.10; Ru(s) 2.21 -1.13 -0.10; Ru(s) -2.11 -2.93 -0.72; Ru(s) -1.76 -5.71 -0.69; Ru(s) -4.05 -4.55 0.05; Ru(s) 0.25 -4.03 -1.52; Ru(s) 0.55 -6.81 -1.52; Ru(s) 2.52 -3.82 -0.10; Ru(s) 2.81 -6.52 -0.10"}}, "doubts": ["Some of these results are doubtful; see the notes after them."], "notes_on_the_results": {"doubts": ["SiSiSi* has Si and Si 2.82 Å apart, well beyond a single bond, so they're neighbours with at most a weak bond, and parting them may be no more than a hop.", "Si2* has Si and Si 2.87 Å apart, well beyond a single bond, so they're neighbours with at most a weak bond, and parting them may be no more than a hop."]}, "run_times": ["a search for a fragment's poses with the learned potential PET-MAD (83 atoms): 404 s on 16 vCPUs (AMD EPYC).", "a search for a step's saddles with the learned potential PET-MAD (83 atoms): 356 s on 16 vCPUs (AMD EPYC).", "rev-vdW-DF2 search for a saddle and its ends in our DFT code, with the learned potential PET-MAD choosing the steps, 2 runs (83 atoms): 576 to 669 s each on 16 vCPUs (AMD EPYC).", "rev-vdW-DF2 relaxation of a slab in our DFT code (80 atoms): 45 s on 16 vCPUs (AMD EPYC).", "rev-vdW-DF2 single point on a slab in our DFT code, with a search for lower electronic states, 3 runs (80 to 83 atoms): 29 to 424 s each on 16 vCPUs (AMD EPYC).", "r²SCAN+rVV10 single point on a slab in our DFT code, with a search for lower electronic states, 2 runs (80 to 83 atoms): 156 to 259 s each on 16 vCPUs (AMD EPYC).", "optB88-vdW single point on a slab in our DFT code, with a search for lower electronic states, 2 runs (80 to 83 atoms): 50 to 54 s each on 16 vCPUs (AMD EPYC).", "RPBE single point on a slab in our DFT code, with a search for lower electronic states, 2 runs (80 to 83 atoms): 37 to 61 s each on 16 vCPUs (AMD EPYC).", "searches for saddles and their ends with a learned potential, and not DFT (83 atoms): 33 s on one shared H100.", "rev-vdW-DF2 force constants of an adsorbate by finite differences in our DFT code (83 atoms): 697 s on 16 vCPUs (Intel Xeon)."]}